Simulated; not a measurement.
{"formula": "Li2ZrO3", "space_group": "C2/c", "property": "an error bar on a formation energy", "method": {"name": "BEEF-vdW's ensemble, starting from the crystal as relaxed in r²SCAN", "program": "VASP 6.6.1", "settings": {"compare": "elements"}, "run_in": "BEEF-vdW", "as_run": ["Energies in BEEF-vdW, by VASP. Each spread is one standard deviation over its ensemble of functionals, with the structures and densities held.", "The crystal was relaxed again in BEEF-vdW, without spin, as its ground state had no moments, and its volume grew by 2.8%."], "by_quantity": ["formation energy: BEEF-vdW, with its ensemble's spread"], "in_general": "The crystal, its elements and competing phases are relaxed in BEEF-vdW, which has an ensemble of variants (Wellendorff et al., 2012). All variants are GGAs with the same dispersion, so their spread misses shared errors. Of our 124 nonmagnetic compounds, 65% had a measured enthalpy within one spread. BEEF-vdW's formation enthalpies averaged 0.18 eV per atom too shallow for insulators, 0.12 for carbides, nitrides and borides, and about right for intermetallics. VASP gives the energies, their parts, forces and stresses, and ASE makes the ensemble's members from the parts. Our own scripts step the structures to their minima, take differences between phases, and work out the members' spread and shares."}, "notes": ["Energies in BEEF-vdW, by VASP. Each spread is one standard deviation over its ensemble of functionals, with the structures and densities held.", "It wasn't set against any competing phase."], "values": {"formation_energy_in_BEEF-vdW_in_eV_per_atom": -2.773, "spread_of_the_formation_energy_over_BEEF-vdW's_ensemble_in_eV_per_atom": 0.27}, "structure": {"cell": {"a": 5.371, "b": 9.034, "c": 5.397, "beta": 112.03}, "sites": [["Li", "4e", 0, 0.2413, 0.25], ["Li", "4e", 0, 0.925, 0.25], ["Zr", "4e", 0, 0.5913, 0.25], ["O", "4c", 0.25, 0.25, 0], ["O", "8f", 0.2309, 0.4243, 0.5127]], "relaxed_in": "r²SCAN", "starting_structure": "a calculated one from the Materials Project"}, "notes_on_the_results": {"notes": ["The crystal was relaxed again in BEEF-vdW, without spin, as its ground state had no moments, and its volume grew by 2.8%.", "Formation energy: −2.773 eV per atom, with a spread of 0.270, from bcc Li (space group Im-3m), hcp Zr (space group P6_3/mmc) and O₂ molecules."], "on_the_method": {"uncertainty_of_the_calculation": {"formation energy": "0.27 eV per atom"}}}, "run_times": {"this_calculation": ["VASP, BEEF-vdW single point, 2 runs (12 atoms): 20 s (36 k-points, light settings) and 2.0 min (180 k-points) on 16 vCPUs.", "The learned potential PET-OMat, finite-difference Hessian to precondition DFT's relaxation (12 atoms): 9 s on 4 vCPUs (AMD EPYC).", "VASP, BEEF-vdW relaxation (12 atoms, 36 k-points, 3 steps): 2.0 min on 16 vCPUs (AMD EPYC).", "VASP, BEEF-vdW single point with its error ensemble, 4 runs: from 11 s (1 atom, 18×18×18 k-mesh) to 4.4 min (2 atoms, 1 k-point, spin-polarised) on 16 vCPUs (AMD EPYC), summing to 6.3 min.", "Together these used 2.9 vCPU-hours."]}}